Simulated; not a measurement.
{"formula": "EuWO4", "space_group": "I4_1/a", "property": "the electronic and static permittivities, Born charges and optical vibrations at Γ", "method": {"name": "the dielectric response, starting from the crystal as relaxed in r²SCAN+D3", "program": "our DFT code", "run_in": "PBEsol+U", "as_run": ["In r²SCAN+D3 the gap is under 0.3 eV, so the crystal was relaxed again in PBEsol+U, with a U of 8.8 eV on Eu and 6.2 eV on W. Its cell is then 3.4% larger, and its gap on the k-mesh is 3.40 eV."], "in_general": "Perturbation theory gives the electronic permittivity and, except in most magnets, the Born charges. Where it can't take the ground state's functional, another stands in. Harmonic vibrations give the ions' part. Against measurements, r²SCAN's electronic permittivity was typically 5% off (HSE06's 2%), at worst 31% high or 66% low, and the top frequency 3%. Across 120 crystals, r²SCAN's static permittivity was typically 4% off below 20, and 21% above. Our DFT code gives the electrons' response and force constants. A repeat uses VASP. Our own scripts take slopes where runs give only forces or Berry phases, impose symmetry and sum rules, find the modes, and apply Gonze and Lee's formulas.", "caveats": ["In our tests on other crystals, without a U, PBEsol's electronic permittivity was typically 10% above measurement, and more at narrow gaps."]}, "notes": ["Our DFT code calculated the response to a field and the vibrations at Γ by perturbation theory in PBEsol+U, for the relaxed crystal, in its magnetic order."], "caution": "Some of these results are doubtful; see the notes after them.", "values": {"electronic_permittivity": 3.97, "static_permittivity": 10.2, "refractive_index": 1.992, "birefringence": 0.001, "lowest_optical_vibration_at_Γ_in_cm⁻¹": 66, "highest_vibration_at_Γ_without_the_longitudinal_shift_in_cm⁻¹": 907, "highest_vibration_at_Γ_with_the_longitudinal_shift_in_cm⁻¹": 907}, "structure": {"origin_choice": 2, "cell": {"a": 5.358, "c": 11.662}, "sites": [["Eu", "4a", 0, 0.25, 0.125], ["W", "4b", 0, 0.25, 0.625], ["O", "16f", 0.1492, 0.0119, 0.709]], "relaxed_in": "r²SCAN+D3", "starting_structure": "a calculated one from the Open Quantum Materials Database"}, "notes_on_the_results": {"notes": ["In r²SCAN+D3 the gap is under 0.3 eV, so the crystal was relaxed again in PBEsol+U, with a U of 8.8 eV on Eu and 6.2 eV on W. Its cell is then 3.4% larger, and its gap on the k-mesh is 3.40 eV. In our tests on other crystals, without a U, PBEsol's electronic permittivity was typically 10% above measurement, and more at narrow gaps.", "Electronic permittivity ε∞, with the ions held: 3.97 in the plane of a and b and 3.97 along c, with a mean of 3.97. Well below the gap and above the vibrations, the mean gives a refractive index of 1.992, and the birefringence is 0.001, with the lower index for a field along c.", "Born charges in e, as means over directions: Eu +2.94, W +4.59, O −1.88 (principal values −3.32, −1.26 and −1.07).", "Static permittivity, with the ions free and the cell held: 10.8 in the plane of a and b and 9.03 along c, with a mean of 10.2. Of the 6.24 that the ions add to the mean, 3.22 comes from the vibration at 119 cm⁻¹ (kinetic energy 50% Eu, 34% O and 17% W), 0.76 from that at 230 cm⁻¹ (91% O) and 0.65 from that at 785 cm⁻¹ (88% O and 12% W). The lowest vibration that adds 0.1 or more is at 118 cm⁻¹ (60% Eu and 35% W), and adds 0.54. The polar vibrations' mean frequency, weighted by what each adds and taken over inverse squares, is 146 cm⁻¹.", "Optical vibrations at Γ, without the longitudinal shift, run from 66 to 907 cm⁻¹, and number 33. The lowest one's kinetic energy is 74% W, 13% Eu and 13% O, and the highest one's 100% O. With the field that a long polar wave brings, the polar vibrations reach 881 cm⁻¹ at most, so the highest frequency is still the 907 of one that isn't polar."], "on_the_method": {"caveats": ["D3's coefficients change steeply with this crystal's size, which may have given it a false cell, energy, modulus or magnetic order."]}}, "run_times": {"this_calculation": ["Our DFT code, r²SCAN+U+rVV10 single point, 4 runs (12 atoms, spin-polarised): from 15 s (32 k-points, light settings) to 47 s (75 k-points) on 4 vCPUs (AMD EPYC), summing to 2.1 min.", "Our DFT code, r²SCAN+U+rVV10 single point, 2 runs (12 atoms, spin-polarised): 14 s (245 k-points) and 23 s (256 k-points) on 16 vCPUs (AMD EPYC).", "Our DFT code, r²SCAN+U+rVV10 search for the lowest filling of the orbitals, 2 runs (12 atoms, 16 k-points, spin-polarised, light settings): 18 s to 2.7 min each on 4 vCPUs (AMD EPYC).", "Our DFT code, r²SCAN+U+rVV10 relaxation (12 atoms, 128 k-points, spin-polarised, 5 steps): 41 s on 16 vCPUs (AMD EPYC).", "Our DFT code, PBEsol+U single point, 2 runs (12 atoms, spin-polarised): 7 s (75 k-points) and 39 s (245 k-points) on 4 vCPUs.", "Our DFT code, PBEsol+U relaxation (12 atoms, 75 k-points, spin-polarised, 7 steps): 75 s on 4 vCPUs (Intel Xeon).", "Our DFT code, PBEsol+U single point with band energies (12 atoms, 245 k-points, bands at 50 k-points, spin-polarised): 9 s on 16 vCPUs (AMD EPYC).", "Our DFT code, PBEsol+U single point with band energies (12 atoms, 245 k-points, bands at 8 k-points, spin-polarised): 36 s on 4 vCPUs (Intel Xeon).", "Our DFT code, PBEsol+U DFPT Γ-point phonons, permittivity and Born charges with their ground state (12 atoms, 75 k-points, spin-polarised): 2.1 min on 16 vCPUs (AMD EPYC).", "Together these used 88 vCPU-minutes."]}}